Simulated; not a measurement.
{"material": "amorphous Si₆₁Al₃₉ oxynitride with 54% N", "family": "silicate glasses and oxynitrides", "design": {"base": "Si", "second": "Al", "second_percent": 39, "third": null, "third_percent": 0, "fourth": null, "fourth_percent": 0, "nitrogen": 54}, "nominal_atomic_percent": {"Al": 16.11, "N": 31.7, "O": 27.0, "Si": 25.19}, "method": "One cell of this glass, which learned potentials quenched from the melt and DFT then relaxed. One cell's values scatter about the glass's. Springs kept the hot anions from pairing. So fast a quench leaves more disorder than a real glass has, and the composition may really crystallise or unmix. VASP then calculated the cells in r²SCAN+rVV10 at one k-point, without spin. A cell counts as relaxed if no force is over 0.15 eV/Å. A learned potential proposes how the ions follow a strain or a field, and directions in which it slides are pinned. That can leave one cell's modulus a fifth too high. The moduli are Voigt's averages, an upper bound. Neighbours are counted within 1.32 times the cation's usual distance to its three nearest anions, and their means are over the cations. The mean bond length averages each kind of bond's median. The formation energy is from the elements' crystals and molecules, whose runs had their own cutoff and k-meshes, with no correction. The electrons' responses are plain r²SCAN's. The spectrum is of independent electrons on a finer mesh, with the empty bands raised by HSE06's shift. Tauc's line is fitted where α is 30,000 to 200,000 per cm, and no gap is given where it ends well below the cells' lowest transitions. The index is at 633 nm, from ε∞ in a finite field, with that spectrum's dispersion.", "check_against_measurements": {"summary": "Against measurements on dense films and bulk glasses of oxides and oxynitrides, this method's mean error, and its root-mean-square error in a change, were: density 1% low and 5% (45 cases); Young's modulus 18% low and 21% (29 cases); index 1% high and 3% (34 cases); dielectric constant κ 3% low and 37% (76 cases); Tauc gap 13% low and 23% (31 cases, and 1 with no value). Over amorphous materials of all sorts, they were 1% high and 2% for 50 bond lengths, and 1% high and 13% for 53 coordination numbers. No formation energy or thermal conductivity was compared.", "properties": {"density": {"bar": "met", "least_change_taken_as_resolved": "12%"}, "Young's modulus": {"bar": "missed, with an error in a change of 21% (23% among films), against a bar of 11% and 64% for predicting no change", "least_change_taken_as_resolved": "26%"}, "refractive index": {"bar": "missed, with an error in a change of 4.1% among films, against a bar of 3.5% and 19% for predicting no change", "least_change_taken_as_resolved": "7%"}, "dielectric constant κ": {"bar": "missed, with an error in a change of 37% (45% among films), against a bar of 15% and 90% for predicting no change", "least_change_taken_as_resolved": "45%"}, "Tauc gap": {"bar": "missed, with an error in a change of 23%, against a bar of 9% and 39% for predicting no change", "least_change_taken_as_resolved": "26%"}, "mean bond length": {"bar": "missed, with an error in a change of 2.7% among films, against a bar of 2% and 22% for predicting no change", "least_change_taken_as_resolved": "4%"}, "mean coordination number": {"bar": "missed, with an error in a change of 13% (15% among films), against a bar of 10% and 69% for predicting no change", "least_change_taken_as_resolved": "17%"}}}, "atoms_in_the_cell": {"Al": 17, "N": 33, "O": 28, "Si": 26}, "density_g_per_cm3": 2.908, "youngs_modulus_gpa": 175.812, "mean_coordination": 4.14, "mean_bond_length_angstrom": 1.766, "formation_energy_ev_per_atom": -1.943, "bulk_modulus_gpa": 117.363, "shear_modulus_gpa": 70.306, "failures": [], "structure_from_the_learned_potential": {"cubic_cell_side_angstrom": 10.626, "positions_angstrom": {"Al": [[6.093, 6.923, 5.833], [2.117, 4.592, 3.879], [0.291, 5.782, 2.063], [10.147, 2.782, 0.096], [2.855, 7.137, 5.857], [4.188, 0.423, 2.026], [2.53, 8.134, 10.205], [5.174, 0.671, 6.167], [7.583, 3.091, 8.896], [8.439, 0.499, 10.126], [6.693, 8.506, 9.741], [0.571, 5.798, 6.326], [10.484, 8.929, 5.811], [5.115, 8.387, 3.904], [1.396, 1.149, 3.601], [8.593, 7.207, 5.036], [5.97, 0.496, 9.148]], "N": [[8.94, 9.845, 6.659], [2.406, 0.377, 2.294], [4.951, 1.602, 3.306], [4.668, 5.674, 1.66], [7.786, 0.274, 2.604], [4.013, 9.899, 6.399], [10.504, 10.016, 2.116], [5.569, 9.755, 2.643], [2.571, 8.4, 1.474], [2.788, 6.242, 10.115], [7.373, 5.796, 1.197], [7.943, 7.231, 9.496], [3.948, 4.369, 4.108], [6.734, 8.437, 5.051], [7.069, 4.684, 8.094], [10.329, 1.802, 3.207], [1.332, 4.211, 9.054], [1.357, 9.62, 10.366], [9.319, 3.368, 9.28], [0.946, 1.745, 10.247], [2.148, 5.703, 2.262], [1.445, 0.161, 7.836], [8.372, 8.331, 1.634], [9.209, 8.963, 4.357], [5.867, 3.156, 9.809], [7.665, 1.205, 8.533], [3.238, 8.743, 8.568], [4.005, 4.33, 8.008], [3.194, 3.595, 0.487], [0.405, 7.453, 2.978], [4.566, 7.18, 6.696], [7.013, 10.137, 10.592], [6.752, 0.473, 5.184]], "O": [[7.687, 6.656, 6.625], [0.267, 4.553, 3.666], [9.118, 1.476, 0.787], [5.889, 9.318, 8.368], [1.111, 0.532, 5.256], [1.94, 6.291, 7.464], [5.787, 7.929, 0.519], [5.016, 1.383, 7.832], [2.201, 2.456, 6.896], [9.693, 5.788, 8.265], [1.875, 5.847, 5.111], [8.407, 6.053, 3.765], [8.601, 3.716, 2.582], [5.491, 6.598, 4.085], [5.411, 5.904, 9.742], [4.71, 1.04, 0.363], [0.149, 3.844, 1.355], [10.15, 7.147, 5.919], [3.24, 7.828, 4.05], [10.093, 1.669, 7.038], [9.975, 6.316, 0.694], [2.341, 2.63, 3.983], [1.639, 8.619, 6.236], [6.391, 4.369, 3.302], [0.022, 4.196, 6.708], [3.305, 2.169, 9.174], [9.814, 0.028, 9.11], [4.394, 2.292, 5.814]], "Si": [[5.04, 5.239, 3.268], [7.095, 9.558, 1.645], [2.03, 2.963, 9.952], [10.367, 4.265, 8.316], [0.867, 0.248, 9.444], [7.715, 5.054, 2.711], [2.511, 9.615, 7.286], [10.145, 3.393, 2.835], [2.139, 7.438, 2.766], [6.34, 0.595, 3.533], [9.43, 0.719, 2.292], [3.741, 2.624, 7.5], [9.046, 0.565, 7.648], [9.78, 8.595, 2.744], [4.01, 2.704, 4.224], [1.544, 9.82, 1.426], [4.58, 8.654, 7.527], [1.036, 1.333, 6.662], [4.443, 2.568, 10.465], [5.84, 6.294, 0.636], [8.514, 6.93, 0.52], [8.087, 6.086, 8.18], [7.845, 9.715, 5.307], [2.585, 5.361, 8.642], [5.535, 4.584, 8.82], [3.156, 5.32, 0.909]]}}, "structure_relaxed_by_dft": {"cubic_cell_side_angstrom": 10.623, "positions_angstrom": {"Al": [[6.093, 6.931, 5.831], [2.122, 4.589, 3.881], [0.296, 5.783, 2.082], [10.142, 2.782, 0.104], [2.858, 7.133, 5.867], [4.184, 0.417, 2.009], [2.511, 8.125, 10.202], [5.169, 0.668, 6.171], [7.577, 3.095, 8.894], [8.429, 0.513, 10.124], [6.702, 8.51, 9.735], [0.57, 5.792, 6.318], [10.464, 8.908, 5.822], [5.123, 8.372, 3.888], [1.396, 1.148, 3.596], [8.58, 7.196, 5.027], [5.95, 0.496, 9.17]], "N": [[8.932, 9.848, 6.655], [2.399, 0.391, 2.27], [4.943, 1.603, 3.29], [4.667, 5.678, 1.66], [7.783, 0.265, 2.611], [4.002, 9.898, 6.417], [10.501, 10.019, 2.115], [5.563, 9.754, 2.637], [2.575, 8.403, 1.473], [2.78, 6.235, 10.118], [7.373, 5.795, 1.188], [7.959, 7.236, 9.496], [3.953, 4.367, 4.111], [6.741, 8.428, 5.02], [7.076, 4.692, 8.096], [10.319, 1.803, 3.224], [1.335, 4.2, 9.053], [1.326, 9.598, 10.361], [9.314, 3.366, 9.282], [0.94, 1.737, 10.244], [2.152, 5.702, 2.268], [1.426, 0.165, 7.834], [8.383, 8.325, 1.642], [9.205, 8.958, 4.363], [5.868, 3.178, 9.812], [7.646, 1.209, 8.532], [3.217, 8.743, 8.573], [4.006, 4.332, 8.011], [3.199, 3.589, 0.49], [0.415, 7.456, 2.98], [4.571, 7.179, 6.706], [7.016, 10.137, 10.592], [6.74, 0.469, 5.183]], "O": [[7.684, 6.664, 6.626], [0.268, 4.558, 3.669], [9.113, 1.478, 0.793], [5.874, 9.312, 8.376], [1.123, 0.536, 5.25], [1.938, 6.283, 7.457], [5.818, 7.941, 0.538], [5.019, 1.388, 7.835], [2.198, 2.458, 6.897], [9.702, 5.789, 8.259], [1.883, 5.849, 5.107], [8.408, 6.04, 3.754], [8.615, 3.717, 2.549], [5.498, 6.586, 4.088], [5.413, 5.929, 9.733], [4.724, 1.025, 0.329], [0.181, 3.831, 1.359], [10.138, 7.128, 5.91], [3.257, 7.834, 4.051], [10.08, 1.673, 7.028], [9.973, 6.287, 0.709], [2.337, 2.634, 3.973], [1.625, 8.62, 6.232], [6.391, 4.348, 3.278], [0.027, 4.189, 6.705], [3.302, 2.166, 9.169], [9.8, 0.041, 9.109], [4.388, 2.287, 5.81]], "Si": [[5.046, 5.232, 3.267], [7.09, 9.539, 1.638], [2.026, 2.952, 9.959], [10.366, 4.259, 8.32], [0.854, 0.243, 9.442], [7.715, 5.045, 2.693], [2.494, 9.62, 7.286], [10.154, 3.391, 2.835], [2.148, 7.441, 2.771], [6.333, 0.593, 3.529], [9.424, 0.723, 2.3], [3.742, 2.626, 7.498], [9.029, 0.572, 7.643], [9.784, 8.596, 2.753], [4.01, 2.703, 4.217], [1.537, 9.82, 1.419], [4.562, 8.651, 7.54], [1.03, 1.339, 6.658], [4.449, 2.575, 10.457], [5.841, 6.3, 0.639], [8.524, 6.931, 0.524], [8.095, 6.091, 8.177], [7.839, 9.714, 5.299], [2.586, 5.357, 8.642], [5.539, 4.602, 8.813], [3.154, 5.317, 0.913]]}}, "run_times": ["melt and quench on the learned potential PET-MAD-S 1.6 (with VASP's single points, to correct its pressure), 6 runs (99 to 104 atoms): 3,197 to 7,236 s each on 4 vCPUs (AMD EPYC, Intel Xeon).", "r²SCAN+rVV10 relaxation in VASP, 6 runs (99 to 104 atoms): 175 to 332 s each on 16 vCPUs (AMD EPYC, Intel Xeon).", "r²SCAN response to a field in VASP, 4 runs (99 to 104 atoms): 407 to 965 s each on 16 vCPUs (AMD EPYC, Intel Xeon).", "r²SCAN+rVV10 force constants in VASP, 4 runs (99 to 104 atoms): 451 to 837 s each on 16 vCPUs (AMD EPYC).", "r²SCAN+rVV10 elastic constants in VASP, 6 runs (99 to 104 atoms): 458 to 813 s each on 16 vCPUs (AMD EPYC, Intel Xeon).", "HSE06 levels in VASP, 4 runs (99 to 104 atoms): 74 to 131 s each on 16 vCPUs (AMD EPYC, Intel Xeon).", "r²SCAN optical spectrum in VASP, 4 runs (99 to 104 atoms): 268 to 602 s each on 16 vCPUs (AMD EPYC, Intel Xeon)."]}